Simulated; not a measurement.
{"formula": "TaW14Mo", "space_group": "Cmmm", "property": "plasma frequency and Fermi velocity", "method": {"name": "r²SCAN", "program": "The DFT code and BoltzTraP2 26.3.1", "known_error": "In our tests on 28 metals, its plasma frequencies missed the measured ones by 13% in the median and were mostly too high, most of all in the magnets Fe and FeSn, at 1.7 and 2.6 times the measured."}, "notes": ["BoltzTraP2 interpolated the bands from 389 irreducible k-points. The sums over the Fermi surface are at 300 K, without spin–orbit coupling. The plasma frequency is Drude's, unscreened. All electrons are taken to have one mean free path λ, which isn't calculated. Correlations that make electrons heavier are left out."], "values": {"plasma_frequency_eV": 6.75, "rms_fermi_velocity_1e5_m_per_s": 8.94, "resistivity_times_mean_free_path_1e-16_ohm_m2": 10.3, "lowest_plasma_frequency_eV": 6.7, "highest_plasma_frequency_eV": 6.81, "resistivity_times_mean_free_path_along_best_axis_1e-16_ohm_m2": 10.1, "resistivity_times_mean_free_path_along_worst_axis_1e-16_ohm_m2": 10.5}, "structure": {"cell": {"a": 6.347, "b": 8.978, "c": 8.981}, "sites": [["Ta", "2a", 0, 0, 0], ["W", "2c", 0.5, 0, 0.5], ["W", "2d", 0, 0, 0.5], ["W", "4e", 0.25, 0.25, 0], ["W", "4f", 0.25, 0.25, 0.5], ["W", "8n", 0, 0.2495, 0.2505], ["W", "8o", 0.2513, 0, 0.2519], ["Mo", "2b", 0.5, 0, 0]], "relaxed_in": "r²SCAN", "starting_structure": "a calculated one from the Alexandria database"}, "ground_state": {"method": "r²SCAN", "program": "dft", "energy_above_hull_meV_per_atom": 4, "magnetic_order": "none"}, "notes_on_the_results": {"notes": ["The plasma frequency is 6.81 eV along b, 6.75 along c and 6.70 along a, with a root mean square of 6.75. On their own k-mesh, these sums have 0.35 states per eV and atom at the Fermi level.", "The resistivity times λ is 10.1 × 10⁻¹⁶ Ω m² along b, 10.3 along a and 10.5 along c, with a harmonic mean of 10.3."]}, "run_times": {"this_property": ["r²SCAN single point with band energies, 5 runs (16 atoms, 180 k-points): from 12 s (bands at 64 k-points) to 80 s (bands at 389 k-points) on 16 vCPUs, summing to 3.2 min.", "BoltzTraP2, band interpolation and Boltzmann transport, 3 runs (16 atoms): from 9 s (15 bands, 64 irreducible k-points) to 19 s (16 bands, 389 irreducible k-points) on 4 vCPUs (AMD EPYC), summing to 41 s.", "Together these used 55 vCPU-minutes."]}}